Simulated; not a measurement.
{"formula": "TmTe3", "space_group": "Cmcm", "property": "electric field gradients and quadrupole couplings", "method": {"name": "r²SCAN+rVV10", "program": "our DFT code", "known_error": "In our tests on 74 crystals, 83 quadrupole couplings of various elements lay typically 10% from the measured ones, and within 25% four times in five, though small ones can be far off."}, "notes": ["The gradients are for atoms at rest. Vzz is the tensor's principal value of largest size. A site's number counts its element's sites in the structure's order.", "Spin–orbit coupling is left out, which can move the gradients at and beside Te. In our tests it moved some heavy elements' by next to nothing, and Bi's in Bi₂Se₃ by over half.", "In our tests on five metals of lanthanides with 4f in the core, each relaxed in both codes, our DFT code's and VASP's gradients at atoms other than the lanthanide and Pt differed by up to a quarter, and small ones and their asymmetries by more.", "The remaining notes are on the crystal's structure and ground state.", "Tm is calculated as trivalent, with its 4f electrons held in the core, so their moment and levels are left out. Its PAW file is pslibrary's, regenerated with an added f projector that was set by agreement with VASP.", "The ground state's values with spin–orbit coupling are our DFT code's without it, plus the changes that VASP finds in r²SCAN, since our DFT code can't add it with our PAW files that hold 4f electrons in the core."], "values": {"sites": {"Tm": {"Vzz_1e21_V_per_m2": null}, "Te1": {"Vzz_1e21_V_per_m2": -5.23, "asymmetry": 0.52, "Vzz_axis": "along b (towards a neighbouring Tm)"}, "Te2": {"Vzz_1e21_V_per_m2": -59.0, "asymmetry": 0.12, "Vzz_axis": "along b"}, "Te3": {"Vzz_1e21_V_per_m2": -60.0, "asymmetry": 0.02, "Vzz_axis": "along b"}}}, "structure": {"cell": {"a": 4.236, "b": 25.43, "c": 4.345}, "sites": [["Tm", "4c", 0, 0.1707, 0.25], ["Te", "4c", 0, 0.2939, 0.25], ["Te", "4c", 0, 0.5735, 0.25], ["Te", "4c", 0, 0.9264, 0.25]], "relaxed_in": "r²SCAN+rVV10", "starting_structure": "a measured one from the Crystallography Open Database"}, "ground_state": {"method": "r²SCAN+rVV10", "program": "our DFT code", "energy_above_hull_meV_per_atom": 3, "magnetic_order_without_4f_moments": "none"}, "notes_on_the_results": {"notes": ["In 10²¹ V/m², Vzz comes out as −2.65 (asymmetry 0.20) at Tm. That isn't given as a value, since the 4f electrons are frozen as a round shell, which leaves out their own gradient.", "By Löwdin's projections, Te1's p orbital along the axis of Vzz holds 1.54 electrons, and the two across it 1.52 each on average; Te2's p orbital along the axis of Vzz holds 1.68 electrons, and the two across it 1.22 each on average; Te3's p orbital along the axis of Vzz holds 1.69 electrons, and the two across it 1.21 each on average. These counts move charge from anions to cations, so they compare only between sites with like neighbours, and to about 0.03 electron. In our tests such counts followed large changes of a gradient, but not always those of about 10%."]}, "run_times": {"this_property": ["Our DFT code, r²SCAN+rVV10 single point with electric field gradients, 2 runs (8 atoms): 17 s (810 k-points) and 27 s (1,760 k-points) on 16 vCPUs (AMD EPYC).", "Our DFT code, r²SCAN+rVV10 single point (8 atoms, 480 k-points): 15 s on 16 vCPUs (AMD EPYC).", "Together these used 16 vCPU-minutes."]}}